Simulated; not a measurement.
{"formula": "KCeSe4", "space_group": "P4/nbm", "property": "magnetic ground state among collinear orders", "method": {"name": "r²SCAN+rVV10", "program": "dft", "known_error": "On compounds of Ce, Yb and the actinides in our tests, it told rightly whether a magnet has a net moment or is an antiferromagnet in 29 of 41, and gave moments to 30 of 43 that have no magnetic order."}, "notes": ["The moments are spins alone, and a site's is that within a sphere whose radius is about 0.4 of its atom's shortest bond.", "r²SCAN leaves the 4f electron of trivalent Ce at the Fermi level, which can make an insulator a metal. A partly filled 4f shell has several states in r²SCAN, and a calculation can end in one that is up to 0.1 eV per atom above the lowest.", "Beside the open 4f shell of trivalent Ce, Eu or Yb, the gap in r²SCAN+rVV10 usually opens at the 4f levels, and was 4 to 8 times too narrow in our tests on five oxides.", "The moment on Ce is the spin alone, without the orbital moment, which opposes the spin and is usually larger."], "caution": "Some of these results are doubtful; see the notes after them.", "values": {"magnetic_order": "antiferromagnetic", "kind_of_order_is_decided_in_this_method": false, "net_moment_μB_per_formula_unit": 0.0, "site_moments_μB": {"Ce": [0.95, -0.95]}, "list_of_orders": [{"order": "the ground state's order (spins opposed in half of the Ce–Ce pairs at 4.51 Å, all at 6.37 Å and all at 8.25 Å)", "energy_meV_per_magnetic_atom": -1.0}, {"order": "spins opposed in half of the Ce–Ce pairs at 4.51 Å, all at 6.37 Å and none at 8.25 Å", "energy_meV_per_magnetic_atom": -1.0}, {"order": "spins opposed in half of the Ce–Ce pairs at 4.51 Å, half at 6.37 Å and all at 8.25 Å", "energy_meV_per_magnetic_atom": -0.5}, {"order": "spins opposed in none of the Ce–Ce pairs at 4.51 Å, none at 6.37 Å and all at 8.25 Å", "energy_meV_per_magnetic_atom": 0.0}, {"order": "parallel spins", "energy_meV_per_magnetic_atom": 0}, {"order": "spins opposed in all of the Ce–Ce pairs at 4.51 Å, none at 6.37 Å and all at 8.25 Å", "energy_meV_per_magnetic_atom": 0.0}]}, "structure": {"origin_choice": 2, "cell": {"a": 6.372, "c": 8.245}, "sites": [["K", "2a", 0.25, 0.25, 0], ["Ce", "2b", 0.25, 0.25, 0.5], ["Se", "8m", 0.1169, 0.8831, 0.2827]], "relaxed_in": "r²SCAN+rVV10", "starting_structure": "a calculated one from the Materials Project"}, "ground_state": {"method": "r²SCAN+rVV10", "program": "dft", "energy_above_hull_meV_per_atom": 21}, "notes_on_the_results": {"notes": ["By their coarse meshes of k-points, the list's energies can be several meV off.", "The magnetic order is undecided, since the lowest states are too close to rank with confidence. One of them has a net moment of 1.0 μB per formula unit, and the values are for another. Spins are opposed in half of the Ce–Ce pairs at 4.51 Å and in all at 6.37 Å. The spins form alternating (111) layers, 4.0 Å apart.", "This is the lowest state found from nine collinear starts. The list's distances and energies, per Ce, are from rougher runs with fewer k-points, on the structure relaxed from parallel spins. With the full k-points, and relaxed only where that promised a gain, this state lies 1.0 meV per Ce below parallel spins. Relaxing this order promised next to no gain, so its structure is the one to which the parallel start relaxed. The gap depends on the order: in r²SCAN+rVV10 and on the same k-points, another state, with a net moment of 1.0 μB per formula unit, has a gap that is 0.16 eV narrower. The list leaves out further states, from 0.0 up."]}}